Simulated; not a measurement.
{"series": "Reduction of Cu(II) with n × acetylacetonate, at a net charge of +2 − n, to Cu(I), with no proton", "what_changes": "the number of ligands, n", "about": "These values are gathered from the members' own records, and the series may have further members that aren't given here. A pair of members is compared in the methods that have both. The methods disagree on it if two put it in opposite orders, each by more than any stated margin, and it's otherwise too close to tell if one is within that margin. Signs are counted likewise. A percentage is null where the mean size is within the margin. Agreement between methods doesn't show that they're right.", "quantities": [{"quantity": "standard potential against the hydrogen electrode, in V, with 12 outer waters", "methods_and_checks": ["Single points in def2-TZVPD and SMD water, with any CCSD(T) in a local approximation (DLPNO) and near its basis limit, on B3LYP-D4's structures and vibrations of the lowest forms that a learned potential proposed, at 25 °C. Any CCSD(T) has ωB97M-V's outer waters. All methods share their arrangements, which scatter by about 6 kJ/mol a solute, so small differences between members may be chance. Against 76 potentials that were measured, or follow from measured constants, ωB97M-V's values with 12 outer waters were 0.20 V off on average (34% of their mean size), with a mean error of +0.12. The other methods' average misses were: PBE0-D3(BJ) 0.19, r²SCAN-D4 0.31, CCSD(T) 0.08 (on 12). Between like-charged cases that differ only in the ion or the ligand, the 104 changes were off by 35% of their measured mean size, and 96% of the 83 of 0.2 V or more had the right sign. Within one oxidation state, the 46 changes were off by 14% of their measured mean size, and 100% of the 35 of 0.2 V or more had the right sign. The check of ωB97M-V, whose marks were 0.3 V, 50% and 85%, was passed."], "members": [{"member": "n = 1", "note": "[Cu(C₅H₇O₂)(H₂O)₄]⁺ + e⁻ ⇌ [Cu(C₅H₇O₂)(H₂O)] + 3 H₂O.", "ωB97M-V": -0.15, "PBE0-D3(BJ)": 0.06, "r²SCAN-D4": -0.26}, {"member": "n = 2", "note": "[Cu(C₅H₇O₂)₂(H₂O)] + e⁻ ⇌ [Cu(C₅H₇O₂)₂]⁻ + H₂O.", "ωB97M-V": -0.47, "PBE0-D3(BJ)": -0.44, "r²SCAN-D4": -0.59}], "agreement": {"margin": 0.05, "all methods": {"on_each_member's_sign": {"agree": 1, "disagree": 1}, "on_each_pair's_order": {"agree": 1, "disagree": 0}}, "PBE0-D3(BJ) against ωB97M-V": {"on_each_member's_sign": {"agree": 1, "disagree": 1}, "on_each_pair's_order": {"agree": 1, "disagree": 0}, "mean_difference": 0.12, "mean_absolute_difference_as_percent_of_the_mean_size": 38.7, "mean_absolute_difference_in_changes_between_members_as_percent_of_their_mean_size": 56.3}, "r²SCAN-D4 against ωB97M-V": {"on_each_member's_sign": {"agree": 2, "disagree": 0}, "on_each_pair's_order": {"agree": 1, "disagree": 0}, "mean_difference": -0.115, "mean_absolute_difference_as_percent_of_the_mean_size": 37.1, "mean_absolute_difference_in_changes_between_members_as_percent_of_their_mean_size": 3.1}}}, {"quantity": "standard potential against the hydrogen electrode, in V, with no outer waters", "methods_and_checks": ["Single points in def2-TZVPD and SMD water, with any CCSD(T) in a local approximation (DLPNO) and near its basis limit, on B3LYP-D4's structures and vibrations of the lowest forms that a learned potential proposed, at 25 °C. Each species' form was chosen by ωB97M-V, allowing for outer waters, and so needn't be its lowest without them, or in another method. Against 76 potentials that were measured, or follow from measured constants, ωB97M-V's values with no outer waters were 0.47 V off on average (83% of their mean size), with a mean error of +0.43. The other methods' average misses were: PBE0-D3(BJ) 0.36, r²SCAN-D4 0.27, LC-ωPBE-D3(BJ) 0.44, CCSD(T) 0.29 (on 12). Between like-charged cases that differ only in the ion or the ligand, the 104 changes were off by 29% of their measured mean size, and 99% of the 83 of 0.2 V or more had the right sign. Within one oxidation state, the 46 changes were off by 18% of their measured mean size, and 100% of the 35 of 0.2 V or more had the right sign. The check of ωB97M-V, whose marks were 0.3 V, 50% and 85%, was missed."], "members": [{"member": "n = 1", "note": "[Cu(C₅H₇O₂)(H₂O)₄]⁺ + e⁻ ⇌ [Cu(C₅H₇O₂)(H₂O)] + 3 H₂O.", "ωB97M-V": 0.21, "PBE0-D3(BJ)": 0.01, "r²SCAN-D4": -0.26, "LC-ωPBE-D3(BJ)": 0.28}, {"member": "n = 2", "note": "[Cu(C₅H₇O₂)₂(H₂O)₂] + e⁻ ⇌ [Cu(C₅H₇O₂)₂]⁻ + 2 H₂O.", "ωB97M-V": -0.3, "PBE0-D3(BJ)": -0.46, "r²SCAN-D4": -0.68, "LC-ωPBE-D3(BJ)": -0.19}], "agreement": {"margin": 0.05, "all methods": {"on_each_member's_sign": {"agree": 1, "disagree": 1}, "on_each_pair's_order": {"agree": 1, "disagree": 0}}, "PBE0-D3(BJ) against ωB97M-V": {"on_each_member's_sign": {"agree": 1, "disagree": 0, "too_close_to_tell": 1}, "on_each_pair's_order": {"agree": 1, "disagree": 0}, "mean_difference": -0.18, "mean_absolute_difference_as_percent_of_the_mean_size": 70.6, "mean_absolute_difference_in_changes_between_members_as_percent_of_their_mean_size": 7.8}, "r²SCAN-D4 against ωB97M-V": {"on_each_member's_sign": {"agree": 1, "disagree": 1}, "on_each_pair's_order": {"agree": 1, "disagree": 0}, "mean_difference": -0.425, "mean_absolute_difference_as_percent_of_the_mean_size": 166.7, "mean_absolute_difference_in_changes_between_members_as_percent_of_their_mean_size": 17.6}, "LC-ωPBE-D3(BJ) against ωB97M-V": {"on_each_member's_sign": {"agree": 2, "disagree": 0}, "on_each_pair's_order": {"agree": 1, "disagree": 0}, "mean_difference": 0.09, "mean_absolute_difference_as_percent_of_the_mean_size": 35.3, "mean_absolute_difference_in_changes_between_members_as_percent_of_their_mean_size": 7.8}}}]}